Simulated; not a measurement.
{"formula": "Na2MgGeS4", "space_group": "I-4", "property": "orbital make-up of the electronic states", "method": {"name": "r²SCAN, with Löwdin's projections of the states", "program": "our DFT code", "known_error": "In our tests on 61 crystals, our DFT code and VASP agreed within 0.05 eV on a centre and 1 point on a share nine times in ten, but another choice of orbitals often changes a share by 10 to 60% of itself, and typically moves a centre by 0.1 eV, or by 0.3 for an early metal's d and 0.7 for a metal's p."}, "notes": ["Our DFT code projects the states on free atoms' orbitals, made orthogonal by Löwdin's method, and our own script averages over energy, so counts and shares are approximate.", "A shell's centre is the mean energy of the middle 80% of its filled states, over all its element's atoms, and its marks are the means around their 10% and 90% points. Its count includes its share of the bonds, so a formally empty shell has one too.", "Energies are from the valence-band top, and states are counted down to −17 eV. A shell may have gaps between its marks, so its centre is a mean and needn't be a level. Weight in a distant band can pull a mark far out, and the centre too.", "The shares of the highest filled and the lowest empty state are means over any states that are degenerate with them. Those within 0.3 eV can differ, since a flatter band nearby can outweigh that state.", "The rest of the states lies in shells that aren't named, such as most elements' outer s, or in no orbital, as between the atoms. Most metals' empty p shells aren't projected on, so their neighbours' counts and shares take in part of that weight.", "The remaining notes are on the crystal's structure and ground state.", "The gap in r²SCAN is typically 20 to 30% too narrow, by our tests."], "values": {"filled_shells": {"Ge 4s": {"electrons_per_atom": 1.2, "centre_eV": -9.39, "lower_mark_eV": -13.0, "upper_mark_eV": -6.4}, "Ge 4p": {"electrons_per_atom": 2.2, "centre_eV": null, "lower_mark_eV": null, "upper_mark_eV": -2.4}, "S 3p": {"electrons_per_atom": 5.0, "centre_eV": -1.36, "lower_mark_eV": -3.8, "upper_mark_eV": -0.2}}, "shares_within_0.3_eV_of_the_valence_band_top_percent": {"S 3p": 98, "the rest": 2}, "shares_within_0.3_eV_of_the_conduction_band_bottom_percent": {"S 3p": 46, "Ge 4s": 30, "Ge 4p": 1, "the rest": 23}, "shares_of_the_highest_filled_state_percent": {"S 3p": 98, "the rest": 2}, "shares_of_the_lowest_empty_state_percent": {"S 3p": 49, "Ge 4s": 30, "the rest": 22}}, "structure": {"cell": {"a": 6.444, "c": 9.162}, "sites": [["Na", "2a", 0, 0, 0], ["Na", "2c", 0, 0.5, 0.25], ["Mg", "2b", 0, 0, 0.5], ["Ge", "2d", 0, 0.5, 0.75], ["S", "8g", 0.1895, 0.2762, 0.6227]], "relaxed_in": "r²SCAN", "starting_structure": "a calculated one from the Open Quantum Materials Database"}, "ground_state": {"method": "r²SCAN", "program": "our DFT code", "energy_above_hull_meV_per_atom": 19, "magnetic_order": "none"}, "notes_on_the_results": {"notes": ["Part of Ge 4p lies far down, among the s bands, which pull its lower mark down to −11.5 eV, and can pull its centre too, which comes out at −5.63 eV, so neither is given as a value."]}, "run_times": {"this_property": ["Our DFT code, r²SCAN single point with density of states (8 atoms, 6×6×6 k-mesh, 12×12×12 k-mesh for the density of states): 37 s on 16 vCPUs (Intel Xeon)."]}}